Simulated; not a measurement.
{"material": "amorphous Ge₂₃Se₃₉Te₃₈", "family": "infrared chalcogenide glasses", "design": {"base": "Se", "second": "Ge", "second_percent": 23, "third": "Te", "third_percent": 38, "fourth": null, "fourth_percent": 0}, "nominal_atomic_percent": {"Ge": 23.0, "Se": 39.0, "Te": 38.0}, "method": "One cell of this glass, which learned potentials quenched from the melt and DFT then relaxed. One cell's values scatter about the glass's. The melts were cooled under a load, which was chosen to bring six trial glasses near their measured densities. So fast a quench leaves more disorder than a real glass has, and the composition may really crystallise or unmix. VASP then calculated the cells in r²SCAN+rVV10 at one k-point, without spin. A cell counts as relaxed if no force is over 0.15 eV/Å. A learned potential proposes how the ions follow a strain or a field, and directions in which it slides are pinned. That can leave one cell's modulus a fifth too high. The moduli are Voigt's averages, an upper bound. Neighbours are counted within 0.4 Å of the sum of their covalent radii but not across four-membered rings, and their means are over the atoms. The mean bond length averages each kind of bond's median. The formation energy is from the elements' crystals and molecules, whose runs had their own cutoff and k-meshes, with no correction. The electrons' responses are plain r²SCAN's. The spectrum is of independent electrons on a finer mesh, with the empty bands raised by HSE06's shift. Tauc's line is fitted where α is 100,000 to 400,000 per cm. The index is at 1550 nm, from that spectrum alone. The index leaves out the defects' absorption, below the Tauc gap or under 0.25 eV in r²SCAN. A nearly gapless cell's index can be a fifth from the others'.", "check_against_measurements": {"summary": "Against measurements on chalcogenide films and glasses, this method's mean error, and its root-mean-square error in a change, were: density 3% low and 4% (32 cases, and 1 with no value); Young's modulus 14% low and 20% (32 cases); index 7% high and 11% (18 cases); dielectric constant κ 4% high and 24% (8 cases, and 2 with no value); Tauc gap 22% low and 29% (27 cases). Over amorphous materials of all sorts, they were 1% high and 2% for 50 bond lengths, and 1% high and 13% for 53 coordination numbers. Between like materials the Tauc gap did no better than predicting no change. There were too few cases to judge dielectric constant κ. No formation energy or thermal conductivity was compared.", "properties": {"density": {"bar": "met", "least_change_taken_as_resolved": "10%"}, "Young's modulus": {"bar": "missed, with an error in a change of 20%, against a bar of 13% and 44% for predicting no change", "least_change_taken_as_resolved": "22%"}, "refractive index": {"bar": "missed, with an error in a change of 11%, against a bar of 3.5% and 22% for predicting no change", "least_change_taken_as_resolved": "13%"}, "mean bond length": {"bar": "missed, with an error in a change of 2.7% among films, against a bar of 2% and 22% for predicting no change", "least_change_taken_as_resolved": "4%"}, "mean coordination number": {"bar": "missed, with an error in a change of 13% (15% among films), against a bar of 10% and 69% for predicting no change", "least_change_taken_as_resolved": "17%"}}, "failed": {"Tauc gap, between like materials": "an error in a change of 29%, against a bar of 9% and 24% for predicting no change"}}, "atoms_in_the_cell": {"Ge": 23, "Se": 39, "Te": 38}, "density_g_per_cm3": 4.687, "youngs_modulus_gpa": 14.777, "mean_coordination": 2.48, "mean_bond_length_angstrom": 2.518, "formation_energy_ev_per_atom": -0.062, "static_dielectric_constant": 15.546, "refractive_index": 3.098, "tauc_gap_ev": 1.081, "bulk_modulus_gpa": 12.345, "shear_modulus_gpa": 5.681, "electronic_dielectric_constant": 9.089, "hse06_gap_between_levels_at_gamma_ev": 1.247, "failures": [], "structure_from_the_learned_potential": {"cubic_cell_side_angstrom": 14.901, "positions_angstrom": {"Ge": [[14.63, 8.606, 13.505], [3.336, 8.925, 13.243], [9.176, 13.658, 6.018], [13.146, 3.558, 2.476], [5.647, 2.573, 9.237], [5.302, 7.73, 5.966], [9.411, 12.936, 3.118], [5.027, 10.962, 0.48], [11.973, 0.284, 1.827], [12.678, 13.873, 8.905], [11.293, 12.596, 11.354], [12.551, 6.914, 10.992], [9.934, 13.337, 14.423], [14.537, 1.778, 14.525], [4.682, 13.89, 1.359], [4.761, 1.73, 2.624], [4.55, 11.154, 7.383], [9.354, 4.488, 12.291], [12.89, 6.199, 4.871], [1.903, 3.914, 1.689], [6.576, 6.838, 2.653], [9.411, 7.988, 2.211], [8.08, 6.243, 14.406]], "Se": [[13.003, 3.507, 0.083], [9.1, 11.648, 11.307], [5.774, 1.929, 4.733], [7.84, 6.337, 12.043], [14.313, 0.099, 1.294], [11.754, 13.009, 2.745], [11.668, 5.218, 12.424], [8.761, 0.106, 4.088], [4.24, 12.855, 14.173], [4.246, 3.921, 1.879], [14.833, 0.017, 8.751], [5.388, 11.965, 2.59], [4.194, 4.05, 10.478], [1.816, 2.683, 14.56], [9.699, 7.933, 14.777], [11.235, 14.831, 10.535], [12.386, 5.814, 2.572], [2.987, 0.147, 2.55], [4.641, 9.931, 5.35], [12.592, 8.862, 12.346], [3.412, 9.233, 0.709], [5.921, 6.481, 0.39], [11.599, 2.014, 3.429], [7.375, 9.069, 2.865], [11.932, 12.285, 13.635], [9.296, 2.811, 10.725], [6.877, 10.006, 14.238], [8.936, 11.528, 4.986], [3.398, 0.743, 12.163], [10.448, 0.682, 0.045], [12.867, 11.671, 9.841], [8.388, 13.51, 12.623], [6.285, 0.706, 1.125], [8.97, 4.055, 14.607], [4.716, 6.432, 4.047], [8.502, 12.221, 1.067], [14.163, 9.142, 0.858], [2.97, 6.657, 12.537], [14.369, 0.913, 12.324]], "Te": [[0.569, 6.554, 5.165], [14.875, 13.282, 4.578], [4.01, 0.888, 8.129], [12.108, 7.846, 8.611], [1.303, 10.204, 12.241], [3.642, 2.669, 5.926], [1.582, 12.95, 9.191], [6.715, 11.676, 8.69], [4.834, 14.094, 10.644], [0.729, 6.066, 13.639], [1.382, 14.168, 12.723], [11.837, 14.085, 6.415], [2.734, 12.865, 6.623], [12.984, 3.516, 9.91], [1.202, 6.423, 1.475], [3.572, 6.578, 7.529], [7.025, 1.246, 11.015], [13.414, 11.397, 6.025], [0.713, 9.288, 6.112], [11.437, 9.372, 3.0], [7.858, 7.445, 6.303], [10.042, 9.674, 8.927], [0.683, 9.12, 8.884], [8.847, 5.605, 3.117], [3.332, 10.044, 9.431], [1.499, 11.641, 2.989], [5.091, 6.316, 9.837], [7.818, 14.422, 8.066], [13.666, 2.857, 7.324], [0.519, 3.092, 3.746], [5.521, 9.794, 12.092], [11.654, 4.316, 6.17], [7.14, 3.941, 7.621], [8.068, 7.724, 9.016], [14.727, 5.703, 10.133], [9.115, 2.058, 7.356], [11.395, 8.237, 5.48], [14.726, 11.646, 0.814]]}}, "structure_relaxed_by_dft": {"cubic_cell_side_angstrom": 15.038, "positions_angstrom": {"Ge": [[14.783, 8.721, 13.668], [3.411, 8.899, 13.454], [9.152, 13.716, 6.043], [13.264, 3.503, 2.522], [5.645, 2.469, 9.059], [5.443, 7.789, 5.996], [9.511, 13.105, 3.087], [5.057, 11.133, 0.46], [12.074, 0.269, 1.768], [12.929, 13.997, 9.014], [11.42, 12.7, 11.388], [12.809, 7.079, 11.187], [10.035, 13.485, 14.485], [14.582, 1.823, 14.579], [4.768, 14.093, 1.366], [4.888, 1.888, 2.569], [4.464, 11.126, 7.51], [9.634, 4.615, 12.496], [13.009, 6.073, 5.083], [1.839, 3.942, 1.643], [6.658, 6.96, 2.67], [9.522, 8.09, 2.291], [8.226, 6.383, 14.556]], "Se": [[13.083, 3.555, 0.13], [9.241, 11.713, 11.43], [6.058, 2.402, 4.561], [8.01, 6.371, 12.194], [14.389, 0.062, 1.139], [11.856, 13.169, 2.757], [11.819, 5.681, 12.839], [8.807, 0.085, 4.136], [4.229, 13.041, 14.329], [4.183, 4.029, 1.779], [0.036, 14.999, 8.775], [5.465, 12.145, 2.573], [4.348, 4.022, 10.368], [1.757, 2.667, 14.676], [9.826, 8.094, 14.986], [11.344, 14.922, 10.547], [12.494, 5.742, 2.765], [3.167, 0.236, 2.678], [4.816, 10.016, 5.433], [12.841, 9.133, 12.384], [3.475, 9.356, 0.756], [6.05, 6.557, 0.398], [11.724, 1.942, 3.437], [7.47, 9.184, 2.915], [12.055, 12.473, 13.693], [9.776, 2.993, 10.907], [6.892, 10.156, 14.354], [9.07, 11.616, 4.894], [3.205, 0.747, 12.076], [10.5, 0.694, 0.031], [13.079, 11.784, 9.932], [8.542, 13.655, 12.619], [6.358, 0.776, 1.042], [9.205, 4.24, 14.84], [4.784, 6.549, 4.045], [8.61, 12.39, 1.018], [14.179, 9.234, 0.879], [3.046, 6.599, 12.855], [14.369, 1.003, 12.353]], "Te": [[0.576, 6.314, 5.393], [0.02, 13.612, 4.418], [3.902, 1.112, 7.642], [12.192, 7.809, 8.78], [1.419, 10.221, 12.438], [3.969, 3.197, 5.795], [1.6, 12.924, 9.465], [6.546, 11.724, 8.888], [4.475, 14.201, 10.38], [0.68, 6.102, 13.738], [1.208, 14.379, 12.814], [11.985, 14.142, 6.493], [2.55, 12.718, 6.814], [12.612, 3.81, 10.441], [1.14, 6.445, 1.493], [3.719, 6.886, 7.717], [6.699, 0.867, 10.849], [13.516, 11.866, 5.968], [0.765, 9.038, 6.088], [11.607, 9.364, 3.155], [7.95, 7.288, 6.44], [10.217, 9.73, 9.011], [0.559, 9.189, 8.797], [8.902, 5.703, 3.187], [3.204, 10.012, 9.54], [1.481, 11.954, 2.82], [5.336, 6.295, 9.866], [7.893, 14.364, 8.246], [13.372, 2.782, 7.954], [0.531, 2.98, 3.681], [5.507, 9.881, 12.233], [11.66, 4.164, 6.288], [7.446, 3.663, 7.592], [8.139, 7.856, 9.119], [14.922, 5.703, 10.547], [9.433, 1.747, 7.809], [11.602, 8.229, 5.612], [14.664, 11.742, 0.788]]}}, "run_times": ["melt and quench on a learned NEP in LAMMPS, and an anneal on PET-MAD-S 1.6, 6 runs (100 atoms): 783 to 805 s each on 4 vCPUs (AMD EPYC).", "r²SCAN+rVV10 relaxation in VASP, 6 runs (100 atoms): 678 to 1,995 s each on 16 vCPUs (AMD EPYC).", "r²SCAN response to a field in VASP, 3 runs (100 atoms): 1,153 to 3,544 s each on 16 vCPUs (AMD EPYC, Intel Xeon).", "r²SCAN+rVV10 force constants in VASP, 3 runs (100 atoms): 870 to 1,087 s each on 16 vCPUs (AMD EPYC).", "r²SCAN+rVV10 elastic constants in VASP, 6 runs (100 atoms): 906 to 1,748 s each on 16 vCPUs (AMD EPYC, Intel Xeon).", "HSE06 levels in VASP, 4 runs (100 atoms): 170 to 290 s each on 16 vCPUs (Intel Xeon).", "r²SCAN optical spectrum in VASP, 4 runs (100 atoms): 424 to 1,065 s each on 16 vCPUs (AMD EPYC, Intel Xeon).", "r²SCAN response to a field in VASP, with no result: 8,743 s on 16 vCPUs (Intel Xeon)."]}